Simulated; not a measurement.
{"property": "how strain changes a hop's barrier", "host": "rock-salt ZrN", "formula": "ZrN", "defect": "P on a site of N paired with a vacancy of N", "symbol": "P_N–v_N", "method": "Plane-wave PAW DFT, in a supercell of 128 sites with 4×4×4 k-points, Methfessel–Paxton smearing of 0.2 eV and the defect's own symmetry, at 0 K and without vibrations, dispersion or spin–orbit coupling. The starts are the lowest form and the highest saddle of the lowest path for long-range travel that a search with elastic bands had found in r²SCAN, without strain and with an older build. That path keeps the vacancy within 4.6 Å of the guest. PBEsol relaxed the atoms to 0.005 eV/Å without strain, and to 0.01 at each strain of the series. The saddle, to twice those forces, came from a minimum-mode search on 2×2×2 k-points that tested its curvature and order once but not its ends, and was mostly followed by relaxations across that mode and our own Newton steps along it. r²SCAN and RPBE each moved the atoms again, without strain. Each method has its own lattice and elastic constants, and its cutoff's middle is 510 eV in PBEsol, 570 eV in r²SCAN and 510 eV in RPBE. Each relaxed cell was searched for lower electronic states of that symmetry. A strained one starts from the unstrained structure and magnetic order, so another form may come lower under strain. Dipoles come from the stress less the perfect supercell's, averaged over the defect's own symmetry.", "known_error": "This kind missed its check against measurements. The main methods missed five measured migration volumes, all small and four of them in metals, by 93% of their mean size on average, and one in its sign. PBEsol came within 15% on average of ten activation volumes of diffusion in Cu, Ag, Au and Al, but those are mostly the vacancy's formation. Five interstitials' anisotropies at rest in bcc metals came within 4% on average, though four were measured only as one range. No compound or saddle's anisotropy was checked. The k-mesh suits the barrier and the migration volume, in which its error mostly cancels, but is coarse for each state's own relaxation volume and dipole. ", "definitions": "Strain and stress are positive in tension. The conventional cell's a lies along x and its b in the plane of x and y, and tensors are listed as xx, yy, zz, yz, xz and xy. The elastic dipole is minus the formation energy's slope in the strain, with the atoms' chemical potentials fixed. The relaxation volume is that energy's slope in the pressure, where 1 Å³ is 6.24 meV/GPa. It's the crystal's change of volume at a fixed number of sites. An atom's listed neighbours are only its nearest, and may leave out bonds that are over about a tenth longer. So these volumes and the series leave out the new site that a vacancy's atom may take elsewhere, which its formation volume and enthalpy would include. The barrier is the saddle's energy over the lowest form's, which needn't lie beside it, and leaves out the defect's formation. The migration dipole is the saddle's less the mean over the lowest form's orientations, and a positive migration volume means that pressure raises the barrier. Under biaxial strain the crystal is a film on the named plane with a free face, and under uniaxial stress a bar along the named direction with free sides, both by linear elasticity. Slopes are for the printed orientation under each equivalent plane or direction. The series takes at each sign the one that lowers the energy most, as if the defect could turn, and does so for the form and the saddle separately, so it gives the easiest copy of this hop, which needn't be enough for long-range travel. The barrier's slopes hold only while a strain splits the lowest form's orientations by less than kT.", "notes": ["The series changes the barrier by more than the margin at which the search met another saddle on this path. No such rival was strained, so at the larger strains this needn't be the barrier to travel."], "host_crystal": {"space_group": "Fm-3m", "a_b_c_Å": {"PBEsol": [4.552, 4.552, 4.552], "r²SCAN": [4.586, 4.586, 4.586], "RPBE": [4.619, 4.619, 4.619]}, "volume_per_atom_Å3": {"PBEsol": 11.79, "r²SCAN": 12.06, "RPBE": 12.32}, "bulk_modulus_GPa": {"PBEsol": 269, "r²SCAN": 262, "RPBE": 237}, "elastic_constants_in_PBEsol_GPa": {"C11": 582, "C12": 112, "C44": 124}}, "lowest_form": {"structure_in_PBEsol": {"point_group_within_0.04_Å": "4mm", "in_words": "One P has 6 Zr at 2.39 to 2.43 Å, and lies on a site of N, which in the perfect crystal has 6 neighbours at a mean 2.28 Å. A site of N, which in the perfect crystal has 6 neighbours at a mean 2.28 Å, is empty, with 1 Zr at 2.15 Å and 5 Zr at 2.32 to 2.35 Å from its middle.", "nearest_atoms_Å": ["P 0.00 0.00 -2.27", "Zr 0.00 0.00 0.12", "Zr 0.00 0.00 4.59", "Zr 0.00 2.35 2.28", "Zr -2.35 0.00 2.28", "Zr 2.35 0.00 2.28", "Zr 0.00 -2.35 2.28", "Zr -2.42 0.00 -2.27", "Zr 0.00 2.42 -2.27", "Zr 0.00 -2.42 -2.27", "Zr 2.42 0.00 -2.27", "Zr 0.00 0.00 -4.70"]}, "Bader_charges_and_volumes_in_PBEsol": "P -1.64 e and 17.7 Å³; the perfect host's N -1.87 e and 12.0 Å³; the perfect host's Zr +1.87 e and 11.6 Å³", "elastic_dipole_eV": {"PBEsol": [20.4, 20.4, 17.2, 0.0, 0.0, 0.0], "r²SCAN": [21.1, 21.1, 17.4, 0.0, 0.0, 0.0], "RPBE": [19.5, 19.5, 16.6, 0.0, 0.0, 0.0]}, "relaxation_volume_Å3": {"PBEsol": 11.5, "r²SCAN": 12.1, "RPBE": 12.5}}, "saddle": {"structure_in_PBEsol": {"point_group_within_0.04_Å": "mmm", "in_words": "One P lies between the sites, with 2 Zr at 2.21 Å. A site of N, which in the perfect crystal has 6 neighbours at a mean 2.28 Å, is empty, with 4 Zr at 2.22 to 2.34 Å and 2 Zr at 2.73 Å from its middle. A second has the same distances. The host's other largest moves are Zr by 0.60 Å and Zr by 0.60 Å.", "nearest_atoms_Å": ["P 0.00 0.00 0.00", "Zr -1.56 1.56 0.00", "Zr 1.56 -1.56 0.00", "Zr -1.09 -1.09 -2.22", "Zr 1.09 1.09 -2.22", "Zr -1.09 -1.09 2.22", "Zr 1.09 1.09 2.22", "Zr 1.13 3.48 0.00", "Zr -1.13 -3.48 0.00", "Zr 3.48 1.13 0.00", "Zr -3.48 -1.13 0.00"]}, "Bader_charges_and_volumes_in_PBEsol": "P -1.52 e and 19.3 Å³", "elastic_dipole_eV": {"PBEsol": [36.0, 36.0, 4.7, 0.0, 0.0, -14.2], "r²SCAN": [35.6, 35.6, 6.9, 0.0, 0.0, -13.8], "RPBE": [34.2, 34.2, 6.3, 0.0, 0.0, -13.6]}, "relaxation_volume_Å3": {"PBEsol": 15.2, "r²SCAN": 15.9, "RPBE": 16.8}}, "hop": {"largest_moves_between_its_ends": "P by (2.2, 2.2, 0.0) Å", "barrier_eV": {"PBEsol": 3.82, "r²SCAN": 3.86, "RPBE": 3.66}, "migration_dipole_eV": {"PBEsol": [16.7, 16.7, -14.7, 0.0, 0.0, -14.2], "r²SCAN": [15.7, 15.7, -12.9, 0.0, 0.0, -13.8], "RPBE": [15.7, 15.7, -12.2, 0.0, 0.0, -13.6]}, "migration_volume_Å3": {"PBEsol": 3.7, "r²SCAN": 3.8, "RPBE": 4.3}, "slopes_of_the_barrier": {"meV_per_%_of_biaxial_strain": {"(0 0 1)": {"PBEsol": -390, "r²SCAN": -369, "RPBE": -367}, "(0 1 0), (1 0 0)": {"PBEsol": 45, "r²SCAN": 39, "RPBE": 34}}, "meV_per_%_of_strain_under_uniaxial_stress": {"[1 0 0], [0 1 0]": {"PBEsol": -163, "r²SCAN": -152, "RPBE": -151}, "[0 0 1]": {"PBEsol": 201, "r²SCAN": 184, "RPBE": 178}}}, "classical_rates_with_an_assumed_prefactor_of_1e13_per_s": {"at_400_°C": {"log10_of_hops_per_s": {"PBEsol": -15.6, "r²SCAN": -15.9, "RPBE": -14.4}, "factor_at_1_GPa_of_pressure": {"PBEsol": 0.67, "r²SCAN": 0.67, "RPBE": 0.63}, "range_of_the_methods_in_decades": 1.5}}}, "agreement_of_the_methods": "Each of the defect's volumes and slopes has 3 methods. Of the 7 that aren't close to zero, they agree on every sign, and their range is a median 9% of the largest size.", "series_in_PBEsol": {"hydrostatic_pressure": {"volume_change_%": [-1.5, 0.0, 1.5], "pressure_GPa": [4.17, 0.0, -3.89], "lowest_form": {"mean_distance_from_P_to_its_6_nearest_Zr_Å": [2.402, 2.415, 2.428], "mean_distance_from_an_empty_site_of_N_to_its_neighbours_Å": [2.293, 2.31, 2.327]}, "saddle": {"mean_distance_from_P_to_its_2_nearest_Zr_Å": [2.197, 2.208, 2.219], "mean_distance_from_an_empty_site_of_N_to_its_neighbours_Å": [2.414, 2.43, 2.446]}, "barrier_eV": [3.911, 3.819, 3.725]}, "biaxial_strain_on_(0 0 1)_unless_another_is_named": {"strain_%": [-2.0, -1.0, 0.0, 1.0, 2.0], "stress_GPa": [-14.84, -6.95, 0.0, 6.1, 11.43], "volume_change_per_unit_strain": 1.61, "lowest_form": {"plane": ["(0 1 0)", "(0 1 0)", null, "(0 0 1)", "(0 0 1)"], "mean_distance_from_P_to_its_6_nearest_Zr_Å": [2.391, 2.403, 2.415, 2.431, 2.447], "mean_distance_from_an_empty_site_of_N_to_its_neighbours_Å": [2.272, 2.291, 2.31, 2.326, 2.342]}, "saddle": {"plane": ["(0 1 0)", "(0 1 0)", null, "(0 0 1)", "(0 0 1)"], "mean_distance_from_P_to_its_2_nearest_Zr_Å": [2.195, 2.201, 2.208, 2.229, 2.25], "mean_distance_from_an_empty_site_of_N_to_its_neighbours_Å": [2.396, 2.413, 2.43, 2.448, 2.466]}, "barrier_eV": [3.638, 3.761, 3.819, 3.457, 3.093]}, "uniaxial_stress_along_[1 0 0]_unless_another_is_named": {"strain_%": [-1.0, 0.0, 1.0], "stress_GPa": [-5.77, 0.0, 5.15], "volume_change_per_unit_strain": 0.68, "lowest_form": {"direction": ["[0 0 1]", null, "[1 0 0]"], "mean_distance_from_P_to_its_6_nearest_Zr_Å": [2.411, 2.415, 2.422], "mean_distance_from_an_empty_site_of_N_to_its_neighbours_Å": [2.301, 2.31, 2.316]}, "saddle": {"direction": ["[0 0 1]", null, "[1 0 0]"], "mean_distance_from_P_to_its_2_nearest_Zr_Å": [2.211, 2.208, 2.217], "mean_distance_from_an_empty_site_of_N_to_its_neighbours_Å": [2.423, 2.43, 2.438]}, "barrier_eV": [3.63, 3.819, 3.656]}}, "run_times": ["PBEsol relaxation and search for lower states of the perfect supercell, in the DFT code (128 atoms): 78 s on 32 vCPUs (AMD EPYC).", "PBEsol relaxation and search for lower states, in the DFT code (127 atoms): 465 s on 32 vCPUs (Intel Xeon).", "PBEsol relaxations and searches for lower states under strain of the perfect supercell, in the DFT code, 5 runs (128 atoms): 150 to 630 s each on 32 vCPUs (AMD EPYC, Intel Xeon).", "PBEsol relaxations and searches for lower states under strain, in the DFT code, 3 runs (127 atoms): 1,057 to 1,936 s each on 32 vCPUs (AMD EPYC 9755, Intel Xeon).", "PBEsol saddle search, in the DFT code (127 atoms): 630 s on 32 vCPUs (Intel Xeon).", "PBEsol saddle search and search for lower states, in the DFT code (127 atoms): 259 s on 32 vCPUs (AMD EPYC).", "PBEsol saddle searches and searches for lower states under strain, in the DFT code, 3 runs (127 atoms): 560 to 2,811 s each on 32 vCPUs (AMD EPYC, Intel Xeon).", "r²SCAN relaxation and search for lower states of the perfect supercell, in the DFT code (128 atoms): 92 s on 32 vCPUs (AMD EPYC).", "r²SCAN relaxation and search for lower states, in the DFT code (127 atoms): 881 s on 32 vCPUs (AMD EPYC 9755).", "r²SCAN saddle search and search for lower states, in the DFT code (127 atoms): 963 s on 32 vCPUs (Intel Xeon).", "RPBE relaxation and search for lower states of the perfect supercell, in the DFT code (128 atoms): 78 s on 32 vCPUs (Intel Xeon).", "RPBE relaxation and search for lower states, in the DFT code (127 atoms): 342 s on 32 vCPUs (Intel Xeon).", "RPBE saddle search and search for lower states, in the DFT code (127 atoms): 544 s on 32 vCPUs (Intel Xeon)."]}